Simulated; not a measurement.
{"formula": "AgSb(SO4)2", "space_group": "R-3", "property": "electric field gradients and quadrupole couplings", "method": {"name": "r²SCAN", "program": "dft", "known_error": "In our tests on 74 crystals, 83 quadrupole couplings of various elements lay typically 10% from the measured ones, and within 25% four times in five, though small ones can be far off."}, "notes": ["The gradients are for atoms at rest. Vzz is the tensor's principal value of largest size. A coupling is the size of eQVzz/h, for the isotope's tabulated quadrupole moment Q (Stone, IAEA, INDC(NDS)-0833, 2021). A site's number counts its element's sites in the structure's order.", "Spin–orbit coupling is left out, which can move the gradients at and beside Sb. In our tests it moved some heavy elements' by next to nothing, and Bi's in Bi₂Se₃ by over half.", "The remaining notes are on the crystal's structure and ground state.", "r²SCAN puts Cu's and Ag's filled d levels too high, so such a compound's gap is typically 0.8 to 1.5 eV too narrow, and can close."], "structure": {"cell": {"a": 4.975, "c": 21.549}, "sites": [["Ag", "3a", 0, 0, 0], ["Sb", "3b", 0, 0, 0.5], ["S", "6c", 0, 0, 0.2548], ["O", "6c", 0, 0, 0.3219], ["O", "18f", 0.017, 0.2899, 0.7699]], "relaxed_in": "r²SCAN", "starting_structure": "a calculated one from the Alexandria database"}, "values": {"sites": {"Ag": {"Vzz_1e21_V_per_m2": -0.099, "asymmetry": 0.0}, "Sb": {"Vzz_1e21_V_per_m2": -1.02, "asymmetry": 0.0, "Vzz_axis": "along c", "isotope": "121Sb", "quadrupole_coupling_size_MHz": 13.4, "highest_NQR_line_MHz": 4.03}, "S": {"Vzz_1e21_V_per_m2": -3.13, "asymmetry": 0.0, "isotope": "33S", "quadrupole_coupling_size_MHz": 5.25, "highest_NQR_line_MHz": 2.62}, "O1": {"Vzz_1e21_V_per_m2": 12.2, "asymmetry": 0.0, "isotope": "17O", "quadrupole_coupling_size_MHz": 7.58, "highest_NQR_line_MHz": 2.27}, "O2": {"Vzz_1e21_V_per_m2": 13.9, "asymmetry": 0.34, "isotope": "17O", "quadrupole_coupling_size_MHz": 8.61, "highest_NQR_line_MHz": 2.53}}}, "ground_state": {"method": "r²SCAN", "program": "dft", "energy_above_hull_meV_per_atom": 52, "magnetic_order": "none"}, "notes_on_the_results": {"notes": ["By Löwdin's projections, Sb's p orbital along the axis of Vzz holds 0.48 electrons, and the two across it 0.47 each on average. These counts move charge from anions to cations, so they compare only between sites with like neighbours, and to about 0.03 electron. In our tests an imbalance of under 0.2 electron followed the gradient poorly."]}, "run_times": {"this_property": ["r²SCAN single point with electric field gradients (12 atoms, 256 k-points): 10 s on 4 vCPUs (AMD EPYC).", "r²SCAN single point (12 atoms, 256 k-points): 12 s on 4 vCPUs (AMD EPYC).", "Together these used 88 vCPU-seconds."]}}